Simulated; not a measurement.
{"formula": "SrMg2Al2N4", "space_group": "Cm", "property": "Pockels effect", "method": {"name": "r²SCAN perturbation theory for χ⁽²⁾, the Raman tensors, the Born charges and the vibrations at Γ, in a clamped cell at 0 K and at low optical frequency", "program": "The DFT code for χ⁽²⁾, the Raman tensors and the refractive indices for the vibrations, the Born charges and the clamped permittivity for the crystal's structure, with our own scripts for combining those by Veithen, Gonze and Ghosez's formula", "known_error": "In our tests on ten bulk crystals with gaps over 1.5 eV in r²SCAN, a main entry was typically 16% from the measured one and 0.6 to 1.3 times it, but three or four times off against films of AlN and GaN, and other entries were rougher."}, "notes": ["r is in Voigt's notation, with x along a, y along b and z normal to both. Symmetry gives the entries that aren't listed, and all change sign in the inverted crystal.", "Each largest value is over all polarisations of the light and directions of the field. The field's sense, which isn't given, is the one that makes r positive, and its parts' signs follow that.", "A field E changes the refractive index n by −n³rE/2.", "The electrons' and the ions' parts are given for the six largest entries only.", "The remaining notes are on the crystal's structure and ground state.", "The gap in r²SCAN is typically 20 to 30% too narrow, by our tests."], "caution": "The crystal's structure or ground state is in some doubt; see the notes after the results.", "structure": {"cell": {"a": 11.489, "b": 3.316, "c": 8.168, "beta": 134.59}, "sites": [["Sr", "2a", 0, 0, 0], ["Mg", "2a", 0.1788, 0, 0.5511], ["Mg", "2a", 0.6438, 0, 0.8252], ["Al", "2a", 0.3765, 0, 0.1855], ["Al", "2a", 0.8151, 0, 0.4577], ["N", "2a", 0.2653, 0, 0.871], ["N", "2a", 0.4005, 0, 0.6285], ["N", "2a", 0.5988, 0, 0.347], ["N", "2a", 0.7996, 0, 0.2108]], "relaxed_in": "r²SCAN", "starting_structure": "a calculated one, made by putting other elements into a structure from the Materials Project or the Crystallography Open Database and relaxing it with the learned potential PET-OMat"}, "values": {"largest_r_pm_per_V": 2.26, "largest_n3r_pm_per_V": 24.4, "largest_n3r_over_the_permittivity_along_the_field_pm_per_V": 1.85, "of_the_largest_r": {"light_polarised": "along c", "field": "at θ = 52° from z and φ = 180° from x", "electrons_part_pm_per_V": 1.21, "ions_part_pm_per_V": 1.06, "clamped_permittivity_along_the_field": 13.2, "vibrations_that_give_most": [{"frequency_cm-1": 159, "part_pm_per_V": 1.22, "kinetic_energy": "59% on Sr, 16% on N, 14% on Al and 11% on Mg"}, {"frequency_cm-1": 271, "part_pm_per_V": 0.35, "kinetic_energy": "71% on Mg, 16% on N and 11% on Al"}]}, "r_pm_per_V": {"r62": 2.01, "r21": 1.29, "r11": -1.14, "r31": -1.0, "r53": -0.76, "r51": 0.71, "r33": 0.69, "r13": 0.57, "r23": 0.28, "r42": 0.04}, "electrons_parts_pm_per_V": {"r62": 0.93, "r21": 0.98, "r11": -0.54, "r31": -0.55, "r53": -0.55, "r51": 0.35}, "ions_parts_pm_per_V": {"r62": 1.08, "r21": 0.31, "r11": -0.61, "r31": -0.45, "r53": -0.22, "r51": 0.36}, "refractive_indices_for_light_polarised": {"along b": 2.162, "at θ = 31° from z and φ = 180° from x": 2.208, "at θ = 59° from z and φ = 0° from x": 2.226}}, "ground_state": {"method": "r²SCAN", "program": "dft", "energy_above_hull_meV_per_atom": 14, "magnetic_order": "none"}, "notes_on_the_results": {"notes": ["The electrons' response keeps r²SCAN's own gap, which is about 3.2 eV on its k-mesh, though a mesh can miss the band edges. The cell is clamped, as above its acoustic resonances, so the part that a piezoelectric strain adds is left out.", "The product n³r is largest for about the same light and field as r.", "The ratio of n³r to the clamped permittivity along the field is largest for about the same light and field as r.", "The structure was relaxed with older ones. The vibrations and the Born charges have the older ones too.", "The remaining notes are on the crystal's structure and ground state.", "The crystal lies 14 meV per atom above another structure of this formula, one from our own calculations in space group P4/m."]}, "run_times": {"this_property": ["r²SCAN DFPT Γ-point phonons, permittivity and Born charges with their ground state (9 atoms, 81 k-points, further k-points of its own for the field's response): 11 s on 16 vCPUs (AMD EPYC).", "r²SCAN DFPT Raman tensors and χ⁽²⁾ with their ground state (9 atoms, 50 k-points, further k-points of its own for the field's response): 2.1 min on 16 vCPUs (Intel Xeon).", "Together these used 37 vCPU-minutes."]}}